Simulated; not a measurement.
{"formula": "HgFePuO6", "space_group": "P-31c", "property": "orbital make-up of the electronic states", "method": {"name": "r²SCAN+U (U = 2.5 eV on Fe and 1 eV on Pu), with Löwdin's projections of the states", "program": "dft", "known_error": "We haven't tested it with a U on an f shell, and without a U another choice of orbitals often changes a share by 10 to 60% of itself, and typically moves a centre by 0.1 eV, or by 0.3 for an early metal's d and 0.7 for a metal's p."}, "notes": ["The DFT code projects the states on free atoms' orbitals, made orthogonal by Löwdin's method, and our own script averages over energy, so counts and shares are approximate.", "A shell's centre is the mean energy of the middle 80% of its filled states, over all its element's atoms, and its marks are the means around their 10% and 90% points. Its count includes its share of the bonds, so a formally empty shell has one too.", "What a shell has below the lowest energy that is counted, as in the 2s bands of N, O and F, is left out, so its count can be short.", "Energies are from the valence-band top, and states are counted down to −12 eV, or −17 for Hg 5d. A shell may have gaps between its marks, so its centre is a mean and needn't be a level. Weight in a distant band can pull a mark far out, and the centre too.", "The U lowers the filled states of the shell that it acts on and raises the empty ones, so these figures depend on its size.", "In reality the 5f states of Pu are much changed by spin–orbit coupling and by correlation, which are left out, so their figures are only a rough guide.", "The shares of the highest filled and the lowest empty state are means over any states that are degenerate with them. Those within 0.3 eV can differ, since a flatter band nearby can outweigh that state.", "The rest of the states lies in shells that aren't named, such as most elements' outer s, or in no orbital, as between the atoms. Most metals' empty p shells aren't projected on, so their neighbours' counts and shares take in part of that weight.", "The d shell of Pu is wide enough to take in part of the neighbours' states, so its weight in the filled states can be too high.", "These states are calculated without spin–orbit coupling, which would split Hg 5d.", "The remaining notes are on the crystal's structure and ground state.", "In our tests on oxides, the gap in r²SCAN with a U missed measured ones by 0.5 eV on average, and was about as often too wide as too narrow.", "r²SCAN+U can choose the wrong magnetic order, or give one to a crystal that really has none."], "caution": "The crystal's structure or ground state is in some doubt; see the notes after the results.", "values": {"filled_shells": {"Hg 5d": {"electrons_per_atom": 9.9, "centre_eV": -4.89, "lower_mark_eV": -5.8, "upper_mark_eV": -2.3}, "Fe 3d": {"electrons_per_atom": 5.6, "centre_eV": -5.67, "lower_mark_eV": -6.8, "upper_mark_eV": -1.7}, "Pu 6d": {"electrons_per_atom": 1.6, "centre_eV": -3.99, "lower_mark_eV": -6.0, "upper_mark_eV": -2.0}, "Pu 5f": {"electrons_per_atom": 4.7, "centre_eV": -2.18, "lower_mark_eV": -4.0, "upper_mark_eV": -0.9}, "O 2p": {"electrons_per_atom": 4.7, "centre_eV": -2.68, "lower_mark_eV": -5.3, "upper_mark_eV": -0.7}}, "shares_within_0.3_eV_of_the_valence_band_top_percent": {"O 2p": 70, "Fe 3d": 9, "Pu 5f": 9, "Hg 5d": 7, "Pu 6d": 1, "the rest": 4}, "shares_within_0.3_eV_of_the_conduction_band_bottom_percent": {"Pu 5f": 77, "O 2p": 12, "the rest": 10}, "shares_of_the_highest_filled_state_percent": {"O 2p": 70, "Fe 3d": 9, "Pu 5f": 9, "Hg 5d": 9, "the rest": 3}, "shares_of_the_lowest_empty_state_percent": {"Pu 5f": 80, "O 2p": 5, "Pu 6d": 1, "the rest": 14}, "other_spins_edge_below_the_valence_band_top_eV": 0.15, "other_spins_edge_above_the_conduction_band_bottom_eV": 0.33, "top_and_bottom_have_opposite_spins": false}, "structure": {"cell": {"a": 5.331, "c": 9.709}, "sites": [["Hg", "2b", 0, 0, 0], ["Fe", "2c", "1/3", "2/3", 0.25], ["Pu", "2d", "2/3", "1/3", 0.25], ["O", "12i", 0.0025, 0.3629, 0.6399]], "relaxed_in": "r²SCAN+U (U = 2.5 eV on Fe and 1 eV on Pu)", "starting_structure": "a calculated one from the Alexandria database"}, "ground_state": {"method": "r²SCAN+U", "program": "dft", "energy_above_hull_meV_per_atom": 191, "magnetic_order": "ferromagnetic"}, "notes_on_the_results": {"notes": ["The remaining notes are on the crystal's structure and ground state.", "The ground state's moments on plutonium are the spins alone, without the orbital moments that spin–orbit coupling brings. The real moments on plutonium, and their order, may be quite different, or they may vanish.", "The electrons with a U may settle in several states, and this is the lowest that a search found in this cell."]}, "run_times": {"this_property": ["r²SCAN+U single point with density of states (18 atoms, 108 k-points, 864-point k-mesh for the density of states, spin-polarised): 49 s on 16 vCPUs (Intel Xeon)."]}}